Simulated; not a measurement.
{"formula": "Rb2InI3", "space_group": "C2/m", "property": "electric field gradients and quadrupole couplings", "method": {"name": "r²SCAN+rVV10", "program": "dft", "known_error": "In our tests on 74 crystals, 83 quadrupole couplings of various elements lay typically 10% from the measured ones, and within 25% four times in five, though small ones can be far off."}, "notes": ["The gradients are for atoms at rest. Vzz is the tensor's principal value of largest size. A coupling is the size of eQVzz/h, for the isotope's tabulated quadrupole moment Q (Stone, IAEA, INDC(NDS)-0833, 2021). A site's number counts its element's sites in the structure's order.", "Spin–orbit coupling is left out, which can move the gradients at and beside In and I. In our tests it moved some heavy elements' by next to nothing, and Bi's in Bi₂Se₃ by over half.", "The remaining notes are on the crystal's structure and ground state.", "The gap of a halide in r²SCAN+rVV10 is typically 25 to 35% too narrow, by our tests."], "structure": {"cell": {"a": 8.784, "b": 15.223, "c": 8.796, "beta": 109.48}, "sites": [["Rb", "2a", 0, 0, 0], ["Rb", "2d", 0, 0.5, 0.5], ["Rb", "4g", 0, 0.3353, 0], ["In", "4h", 0, 0.1675, 0.5], ["I", "4i", 0.2387, 0, 0.7398], ["I", "8j", 0.249, 0.1706, 0.2589]], "relaxed_in": "r²SCAN+rVV10", "starting_structure": "a calculated one from the Alexandria database"}, "values": {"sites": {"Rb1": {"Vzz_1e21_V_per_m2": -1.05, "asymmetry": 0.38, "isotope": "87Rb", "quadrupole_coupling_size_MHz": 3.4, "highest_NQR_line_MHz": 1.74}, "Rb2": {"Vzz_1e21_V_per_m2": 0.81, "asymmetry": 0.05, "isotope": "87Rb", "quadrupole_coupling_size_MHz": 2.62, "highest_NQR_line_MHz": 1.31}, "Rb3": {"Vzz_1e21_V_per_m2": -0.68, "asymmetry": 0.4, "isotope": "87Rb", "quadrupole_coupling_size_MHz": 2.18, "highest_NQR_line_MHz": 1.12}, "In": {"Vzz_1e21_V_per_m2": 0.2, "asymmetry": 0.08, "isotope": "115In", "quadrupole_coupling_size_MHz": 3.78, "highest_NQR_line_MHz": 0.63}, "I1": {"Vzz_1e21_V_per_m2": -5.53, "asymmetry": 0.16, "Vzz_axis": "towards a neighbouring Rb", "isotope": "127I", "quadrupole_coupling_size_MHz": 92.0, "highest_NQR_line_MHz": 27.4}, "I2": {"Vzz_1e21_V_per_m2": -5.67, "asymmetry": 0.16, "Vzz_axis": "towards a neighbouring Rb", "isotope": "127I", "quadrupole_coupling_size_MHz": 94.3, "highest_NQR_line_MHz": 28.2}}}, "ground_state": {"method": "r²SCAN+rVV10", "program": "dft", "energy_above_hull_meV_per_atom": 31, "magnetic_order": "none"}, "notes_on_the_results": {"notes": ["By Löwdin's projections, I1's p orbital along the axis of Vzz holds 1.91 electrons, and the two across it 1.84 each on average; I2's p orbital along the axis of Vzz holds 1.91 electrons, and the two across it 1.83 each on average. These counts move charge from anions to cations, so they compare only between sites with like neighbours, and to about 0.03 electron. In our tests an imbalance of under 0.2 electron followed the gradient poorly."]}, "run_times": {"this_property": ["r²SCAN+rVV10 single point with electric field gradients (12 atoms, 80 k-points): 18 s on 16 vCPUs (Intel Xeon).", "r²SCAN+rVV10 single point (12 atoms, 80 k-points): 14 s on 16 vCPUs (Intel Xeon).", "Together these used 8.5 vCPU-minutes."]}}